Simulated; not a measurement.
{"property": "formation energy and charge levels of a defect in a 2D semiconductor or insulator", "host": "monolayer MoS₂ (2H)", "formula": "MoS2", "defect": "Hg on a site of Mo", "symbol": "Hg_Mo", "series": ["Atoms on a site of Mo, in monolayer MoS₂, with what is put in changing", "Monolayers with Hg on the site of a cation, with the host changing"], "method": "Plane-wave PAW DFT in our DFT code, on a free-standing monolayer that repeats only in its plane, with no symmetry and no vibrations. r²SCAN+rVV10 made 89 rough relaxations in a cell of 48 sites at one k-point, from different sites, remade bonds, random moves and net spins, and from the lowest neutral shapes among 120 relaxations in a learned potential. The search had no starts from the learned potential PET-MAD. In 3,051 other cases its starts gave a neutral form over 0.1 eV (4% of a typical gap) below the other first starts' in 1.0%, and such a form of another defect in 2.4%. That test covered only neutral states. r²SCAN+rVV10 relaxed the lowest few at each charge in the main cell of 108 sites at Γ, and HSE06, which has no dispersion here, relaxed the lowest few of those, and each charge's shape at the next. r²SCAN+rVV10 also tried HSE06's lowest. rev-vdW-DF2 relaxed only r²SCAN+rVV10's lowest, or failing that HSE06's. Each of these three functionals has its own lattice, which is held. Forces were brought under 0.025 eV/Å. The charges from −2 to +2 were tried. The screened hybrid is a single point on HSE06's structure. It is r²SCAN with a share of exact exchange that follows the sheet's calculated screening, from 6% at short range to 100% at long range. Spin–orbit coupling is only in the values that name it, which are single points with any moment along the normal. Each listed charge's lowest state in the main cell was tested by our DFT code's search for lower electronic states. A charged cell is corrected to a lone defect by our own form of the dielectric-slab correction (after Komsa and others, Phys. Rev. X 4, 031044), with r²SCAN+rVV10's static polarisabilities and the far atoms' potentials.", "lab_check_and_known_error": "This kind missed its lab check for levels, sites and ionisation energies, and passed it for the type of doping. The levels were measured by tunnelling in Mo and W dichalcogenides on substrates, while these sheets are free, and are themselves uncertain by 0.1 to 0.35 eV. With spin–orbit shifts added, HSE06's one-electron levels missed 21 measured depths by 0.30 eV on average (14% of the gap, against a mark of 10%), mostly by being shallower, and ordered 87% of clearly different pairs rightly. Its charge transition levels missed 12 by 0.29 eV (15%), the screened hybrid's by 0.27 (14%), and both ordered only 55% rightly. HSE06 had the measured type of doping in 24 of 26 cases, and the site, shape or spin in 10 of 14, some of them measured on thicker crystals, and two hosts' ionisation energies missed by 3% on average. Before doubtful measurements were set aside those were 25 of 29, 10 of 15 and, for three hosts, 6%. No formation energy was checked against a measurement. In r²SCAN+rVV10, and mostly in Mo and W dichalcogenides, a cell about twice as large moved formation energies and levels by 0.02 eV on average (under 1% of the mean energy or gap), though a shallow carrier's can move by 0.2. In that functional VASP repeated 49 formation energies to 0.02 eV on average (0.7% of their mean size), and 99 levels to under 0.01 eV (0.3% of the gap). In 59 cases from across this kind, a search with three times the starts found an HSE06 state that was over 0.1 eV lower (4% of a typical gap) at 10 of 195 charges, by up to 0.85 eV, though at none in a Mo or W dichalcogenide.", "definitions": "A defect counts as named while its guests stay near their sites and no other atom leaves its own by most of a bond. Other defects of the same atoms, such as swaps, weren't searched in full. Charge transition levels are thermodynamic, between the lowest shapes and spins found at each charge, and include the weakly screened energy of charging a sheet in vacuum. Of the band gaps, only the screened hybrid's and G₀W₀'s have that energy too, so a level just beyond another method's edge (a negative depth) can be inside a free sheet's gap. The screened hybrid's depths can be a few tenths of an eV too large, as its gap is mostly wider than G₀W₀'s and lacks spin–orbit coupling. A substrate or a dielectric would narrow the gap, and make donors and acceptors shallower. A carrier spreads over the cell if its mean weight on the outer half of the atoms is over 60% of that on all. A charge that is only such a carrier isn't counted, and a method that doesn't hold a charge has no value for its levels. A defect that is positive at mid-gap acts as a donor, and one that is negative as an acceptor, while a neutral one may still be a deep trap. There two charges are given where a level lies within 0.1 eV, and a neutral defect's spread carrier counts as given up. The screening length is 2π times the in-plane polarisability. One-electron levels are Kohn–Sham eigenvalues above that method's valence band, aligned by the far atoms with no charge correction. They're among the ten bands on either side of the last filled one, less those that spread over the cell. Without spin or spin–orbit coupling each holds two electrons. HSE06's solid reservoirs have r²SCAN+rVV10's cells, which are scaled to its own minimum unless they hold layers, chains or molecules, or are mercury. In a limit that is rich in one of the host's elements, the monolayer sets the other's, and no further compound is considered. A method in which the monolayer is unstable against its elements has no such limits. Heights count from the bent sheet, and nearest atoms are in Å from the defect's middle, with z along the normal. Moments are Hirshfeld's. A small v is a vacancy.", "notes": ["Hg_Mo(0) has another spin within 0.05 eV in HSE06, so its spin is undecided."], "host_values": {"lattice_constants_Å": {"HSE06": [3.15], "r²SCAN+rVV10": [3.172], "rev-vdW-DF2": [3.17]}, "bonds_in_HSE06_Å": {"Mo–S": [2.39]}, "band_gap_eV": {"HSE06": 2.22, "screened hybrid": 2.75, "r²SCAN+rVV10": 1.77, "rev-vdW-DF2": 1.73, "r²SCAN+rVV10 with spin–orbit coupling": 1.73, "G₀W₀ from r²SCAN, on HSE06's structure": 2.49}, "valence_band_from_the_vacuum_eV": {"HSE06": -6.38, "screened hybrid": -6.66, "r²SCAN+rVV10": -6.16, "rev-vdW-DF2": -6.16, "r²SCAN+rVV10 with spin–orbit coupling": -6.12}, "static_screening_length_in_r²SCAN+rVV10_Å": 42.2, "formation_energy_eV_per_formula_unit": {"HSE06": -2.92, "r²SCAN+rVV10": -2.78, "rev-vdW-DF2": -2.68}}, "formation_energy_when_neutral_eV": {"from solid Hg (R-3m) and bcc Mo": {"HSE06": 7.82, "r²SCAN+rVV10": 7.39, "rev-vdW-DF2": 7.33}, "on the two limits": "They are lower bounds, since a guest's own compounds with the host's elements may form first, which can raise them by several eV.", "Mo-rich, with Hg from solid Hg (R-3m)": {"HSE06": 7.82, "r²SCAN+rVV10": 7.39, "rev-vdW-DF2": 7.33}, "S-rich, with Hg from solid Hg (R-3m)": {"HSE06": 4.9, "r²SCAN+rVV10": 4.62, "rev-vdW-DF2": 4.65}}, "charge_with_the_Fermi_level_at_mid_gap": {"HSE06": "0", "screened hybrid": "0", "r²SCAN+rVV10": "0", "rev-vdW-DF2": "0"}, "charges_stable_within_the_gap": {"HSE06": [1, 0, -1], "screened hybrid": [1, 0, -1]}, "charge_transition_levels": [{"transition": "(+2/+1)", "from_the_vacuum_eV": {"HSE06": -6.87, "screened hybrid": -6.85, "r²SCAN+rVV10": -6.82, "rev-vdW-DF2": -6.8, "r²SCAN+rVV10 with spin–orbit coupling": -6.82}, "above_the_valence_band_eV": {"HSE06": -0.49, "screened hybrid": -0.19, "r²SCAN+rVV10": -0.66, "rev-vdW-DF2": -0.64, "r²SCAN+rVV10 with spin–orbit coupling": -0.7}, "below_the_conduction_band_eV": {"HSE06": 2.71, "screened hybrid": 2.94, "r²SCAN+rVV10": 2.43, "rev-vdW-DF2": 2.37, "r²SCAN+rVV10 with spin–orbit coupling": 2.43}}, {"transition": "(+1/0)", "from_the_vacuum_eV": {"HSE06": -5.96, "screened hybrid": -5.97, "r²SCAN+rVV10": -5.95, "rev-vdW-DF2": -5.93, "r²SCAN+rVV10 with spin–orbit coupling": -5.95}, "above_the_valence_band_eV": {"HSE06": 0.41, "screened hybrid": 0.69, "r²SCAN+rVV10": 0.21, "rev-vdW-DF2": 0.23, "r²SCAN+rVV10 with spin–orbit coupling": 0.18}, "below_the_conduction_band_eV": {"HSE06": 1.81, "screened hybrid": 2.06, "r²SCAN+rVV10": 1.56, "rev-vdW-DF2": 1.5, "r²SCAN+rVV10 with spin–orbit coupling": 1.55}}, {"transition": "(0/-1)", "from_the_vacuum_eV": {"HSE06": -5.06, "screened hybrid": -5.07, "r²SCAN+rVV10": -5.08, "rev-vdW-DF2": -5.05, "r²SCAN+rVV10 with spin–orbit coupling": -5.07}, "above_the_valence_band_eV": {"HSE06": 1.31, "screened hybrid": 1.59, "r²SCAN+rVV10": 1.08, "rev-vdW-DF2": 1.11, "r²SCAN+rVV10 with spin–orbit coupling": 1.05}, "below_the_conduction_band_eV": {"HSE06": 0.91, "screened hybrid": 1.17, "r²SCAN+rVV10": 0.68, "rev-vdW-DF2": 0.62, "r²SCAN+rVV10 with spin–orbit coupling": 0.67}}, {"transition": "(-1/-2)", "from_the_vacuum_eV": {"HSE06": -3.89, "screened hybrid": -3.88, "r²SCAN+rVV10": -3.92, "rev-vdW-DF2": -4.01, "r²SCAN+rVV10 with spin–orbit coupling": -3.92}, "above_the_valence_band_eV": {"HSE06": 2.49, "screened hybrid": 2.78, "r²SCAN+rVV10": 2.24, "rev-vdW-DF2": 2.15, "r²SCAN+rVV10 with spin–orbit coupling": 2.2}, "below_the_conduction_band_eV": {"HSE06": -0.27, "screened hybrid": -0.03, "r²SCAN+rVV10": -0.47, "rev-vdW-DF2": -0.42, "r²SCAN+rVV10 with spin–orbit coupling": -0.47}}], "agreement_of_the_methods": "HSE06, r²SCAN+rVV10 and rev-vdW-DF2 agree on the sign of the formation energy from the elements, and span 0.49 eV, or 6% of the largest. HSE06, screened hybrid, r²SCAN+rVV10 and rev-vdW-DF2 agree on its charge at mid-gap. From the vacuum, the 4 functionals' (+2/+1) levels span 0.07 eV, or 3% of HSE06's gap. From the vacuum, the 4 functionals' (+1/0) levels span 0.04 eV, or 2% of HSE06's gap. From the vacuum, the 4 functionals' (0/-1) levels span 0.03 eV, or 1% of HSE06's gap. From the vacuum, the 4 functionals' (-1/-2) levels span 0.13 eV, or 6% of HSE06's gap.", "states": [{"charge": 2, "method": "HSE06", "net_spin_μB": 0, "structure": "One Hg lies 1.73 Å along the normal from a site of Mo, with 3 S at 2.38 Å. From it, that site's other neighbours are 3 S at 3.62 Å. The sheet bends by 0.2 Å across the cell.", "Bader_charges_e": ["Hg +0.57"], "one_electron_levels_in_the_gap_eV": {"HSE06": ["0.84 (×2): empty, 62% on Mo, 37% on S", "1.07: empty, 58% on Mo, 39% on S", "2.10: empty, 79% on Mo, 21% on S"], "r²SCAN+rVV10 with spin–orbit coupling": ["0.38 (×2): empty", "0.46 (×2): empty", "0.55 (×2): empty", "1.54 (×2): empty"]}, "charge_correction_eV": 3.03, "nearest_atoms": ["Hg 0.00 0.00 1.94", "S 0.00 1.83 -1.19", "S 1.58 -0.91 -1.19", "S -1.58 -0.91 -1.19", "S -2.06 -1.19 1.97", "S 2.06 -1.19 1.96", "S 0.00 2.38 1.96", "Mo -1.58 2.84 0.17", "Mo 1.58 2.84 0.17", "Mo 3.25 -0.05 0.17", "Mo 1.67 -2.78 0.17", "Mo -3.25 -0.06 0.17", "Mo -1.67 -2.78 0.18", "S 0.00 -3.67 1.67", "S -3.18 1.84 1.67", "S 3.18 1.84 1.67"]}, {"charge": 1, "method": "HSE06", "net_spin_μB": 1, "structure": "One Hg lies 1.75 Å along the normal from a site of Mo, with 3 S at 2.37 (×2) and 2.39 Å. From it, that site's other neighbours are 3 S at 3.54 (×2) and 3.80 Å. The sheet bends by 0.2 Å across the cell.", "largest_moments_μB": ["Mo 0.37", "Mo 0.37", "S 0.06", "Mo 0.05", "Mo 0.05"], "Bader_charges_e": ["Hg +0.57"], "one_electron_levels_in_the_gap_eV": {"HSE06": ["0.27: up, filled, 60% on Mo, 38% on S", "1.09 (×2): up, empty, 58% on Mo, 40% on S", "2.08: up, empty, 77% on Mo, 23% on S", "1.11 (×2): down, empty, 61% on Mo, 38% on S", "1.42: down, empty, 61% on Mo, 36% on S"], "r²SCAN+rVV10 with spin–orbit coupling": ["0.26: filled", "0.62 (×3): empty", "0.68: empty", "0.86: empty", "1.56: empty"]}, "charge_correction_eV": 0.77, "nearest_atoms": ["Hg 0.01 0.01 -1.96", "S -0.01 1.75 1.11", "S 1.51 -0.89 1.11", "S -1.68 -0.97 1.30", "S -0.01 2.37 -2.01", "S 2.05 -1.20 -2.01", "S -2.06 -1.19 -1.88", "Mo -1.56 2.83 -0.17", "Mo 1.67 -2.77 -0.17", "Mo 3.24 -0.02 -0.24", "Mo 1.61 2.82 -0.24", "Mo -3.27 -0.08 -0.12", "Mo -1.70 -2.80 -0.12", "S -3.18 1.80 -1.64", "S -0.03 -3.65 -1.64"], "next_states_found": [{"higher_by_eV": {"HSE06": 0.12}, "net_spin_μB": 1, "structure": "One Hg lies 0.57 Å along the normal and 0.12 Å sideways from a site of Mo, with 4 S at 2.48 (×3) and 2.84 Å and 6 Mo at 3.21 (×2), 3.27 (×2) and 3.42 (×2) Å. From it, that site's other neighbours are 2 S at 2.91 Å."}, {"higher_by_eV": {"HSE06": 0.42}, "net_spin_μB": 3, "structure": "One Hg lies on a site of Mo, with 6 S at 2.56 (×2), 2.62 (×3) and 2.64 Å and 6 Mo at 3.18, 3.20, 3.27 (×3) and 3.30 Å."}]}, {"charge": 0, "method": "HSE06", "net_spin_μB": 2, "structure": "One Hg lies 1.73 Å along the normal from a site of Mo, with 3 S at 2.37 Å. From it, that site's other neighbours are 3 S at 3.56 and 3.62 (×2) Å. The sheet bends by 0.2 Å across the cell.", "largest_moments_μB": ["Mo 0.44", "Mo 0.44", "Mo 0.32", "Mo 0.32", "S 0.18", "S 0.05", "S 0.05"], "Bader_charges_e": ["Hg +0.56"], "one_electron_levels_in_the_gap_eV": {"HSE06": ["0.43: up, filled, 59% on Mo, 40% on S", "0.47: up, filled, 57% on Mo, 42% on S", "1.26: up, empty, 58% on Mo, 40% on S", "2.09: up, empty, 76% on Mo, 24% on S", "1.36: down, empty, 56% on Mo, 42% on S", "1.41: down, empty, 66% on Mo, 33% on S", "1.72: down, empty, 60% on Mo, 37% on S"], "r²SCAN+rVV10 with spin–orbit coupling": ["0.39: filled", "0.47: filled", "0.77: empty", "0.86: empty", "0.94: empty", "1.16: empty", "1.62: empty"]}, "nearest_atoms": ["Hg -0.01 0.01 -1.95", "S 1.51 -0.87 1.14", "S 0.02 1.82 1.17", "S -1.57 -0.93 1.18", "S 2.04 -1.18 -2.01", "S 0.02 2.38 -1.96", "S -2.05 -1.21 -1.96", "Mo 3.24 -0.03 -0.21", "Mo 1.64 -2.79 -0.21", "Mo -1.53 2.85 -0.14", "Mo -3.23 -0.10 -0.14", "Mo -1.66 -2.83 -0.20", "Mo 1.62 2.85 -0.21", "S -3.13 1.80 -1.64"], "next_states_found": [{"higher_by_eV": {"HSE06": 0.01}, "net_spin_μB": 0, "structure": "One Hg lies 1.73 Å along the normal from a site of Mo, with 3 S at 2.37 Å. From it, that site's other neighbours are 3 S at 3.48 and 3.65 (×2) Å. The sheet bends by 0.2 Å across the cell. Its moments are opposed (a broken-symmetry state), so this isn't a true gap between multiplets."}, {"higher_by_eV": {"HSE06": 0.15}, "net_spin_μB": 2, "structure": "One Hg lies 0.06 Å along the normal and 0.09 Å sideways from a site of Mo, with 6 S at 2.61 (×2), 2.63, 2.65 (×2) and 2.67 Å and 6 Mo at 3.15 (×2), 3.29 (×3) and 3.31 Å."}]}, {"charge": -1, "method": "HSE06", "net_spin_μB": 3, "structure": "One Hg lies 1.71 Å along the normal from a site of Mo, with 3 S at 2.37 Å. From it, that site's other neighbours are 3 S at 3.57 Å. The sheet bends by 0.2 Å across the cell.", "largest_moments_μB": ["Mo 0.38", "Mo 0.38", "Mo 0.38", "Mo 0.38", "Mo 0.38", "Mo 0.38", "S 0.16"], "Bader_charges_e": ["Hg +0.55"], "one_electron_levels_in_the_gap_eV": {"HSE06": ["0.64 (×2): up, filled, 55% on Mo, 43% on S", "0.68: up, filled, 57% on Mo, 41% on S", "2.08: up, empty, 75% on Mo, 25% on S", "0.13 (×2): down, filled, 69% on S, 27% on Mo", "1.72 (×2): down, empty, 61% on Mo, 38% on S", "1.88: down, empty, 60% on Mo, 37% on S"], "r²SCAN+rVV10 with spin–orbit coupling": ["0.09 (×2): filled", "0.57: filled", "0.65 (×2): filled", "1.19: empty", "1.25: empty", "1.32: empty", "1.65: empty"]}, "charge_correction_eV": 0.75, "nearest_atoms": ["Hg 0.00 0.00 -1.94", "S 1.54 -0.89 1.15", "S 0.00 1.78 1.15", "S -1.55 -0.89 1.16", "S 2.05 -1.18 -1.98", "S 0.00 2.37 -1.98", "S -2.05 -1.18 -1.98", "Mo -1.58 2.84 -0.19", "Mo 1.58 2.84 -0.19", "Mo 1.67 -2.79 -0.19", "Mo 3.25 -0.05 -0.19", "Mo -3.25 -0.05 -0.19", "Mo -1.67 -2.79 -0.19", "S 0.00 -3.67 -1.68", "S -3.18 1.84 -1.68", "S 3.18 1.84 -1.68"], "next_states_found": [{"higher_by_eV": {"HSE06": 0.08}, "net_spin_μB": 1, "structure": "One Hg lies 1.70 Å along the normal from a site of Mo, with 3 S at 2.37 Å. From it, that site's other neighbours are 3 S at 3.54 (×2) and 3.60 Å. The sheet bends by 0.2 Å across the cell. Its moments are opposed (a broken-symmetry state), so this isn't a true gap between multiplets."}, {"higher_by_eV": {"HSE06": 0.18}, "net_spin_μB": 3, "structure": "One Hg lies 0.05 Å along the normal from a site of Mo, with 6 S at 2.61 (×3) and 2.65 (×3) Å and 6 Mo at 3.25 (×4) and 3.27 (×2) Å."}]}, {"charge": -2, "method": "HSE06", "net_spin_μB": 2, "structure": "One Hg lies 1.68 Å along the normal from a site of Mo, with 3 S at 2.37 Å. From it, that site's other neighbours are 3 S at 3.45, 3.52 and 3.61 Å. The sheet bends by 0.2 Å across the cell.", "largest_moments_μB": ["Mo 0.46", "Mo 0.45", "Mo 0.37", "Mo 0.31", "Mo -0.24", "S 0.17", "Mo 0.13"], "Bader_charges_e": ["Hg +0.55"], "one_electron_levels_in_the_gap_eV": {"HSE06": ["0.10: up, filled, 67% on S, 27% on Mo, 5% on Hg", "0.82: up, filled, 56% on Mo, 43% on S", "0.88: up, filled, 57% on Mo, 41% on S", "1.00: up, filled, 57% on Mo, 41% on S", "0.20 (×2): down, filled, 70% on S, 26% on Mo", "1.07: down, filled, 59% on Mo, 40% on S", "1.88: down, empty, 59% on Mo, 38% on S", "1.99: down, empty, 60% on Mo, 39% on S"], "r²SCAN+rVV10 with spin–orbit coupling": ["0.07: filled", "0.11: filled", "0.20 (×2): filled", "0.80: filled", "0.87: filled", "0.94: filled", "1.03: filled", "1.39: empty", "1.44: empty"]}, "charge_correction_eV": 3.04, "nearest_atoms": ["Hg 0.00 0.00 -1.92", "S 1.50 -0.87 1.06", "S -1.53 -0.87 1.12", "S -0.02 1.84 1.19", "S 2.04 -1.19 -2.02", "S -2.04 -1.18 -1.99", "S -0.01 2.37 -1.94", "Mo 3.24 -0.07 -0.20", "Mo -3.26 -0.08 -0.18", "Mo -1.63 -2.82 -0.23", "Mo 1.64 -2.82 -0.24", "Mo 1.58 2.86 -0.18", "Mo -1.57 2.89 -0.16", "S -3.15 1.82 -1.66", "S 3.16 1.83 -1.68"], "next_states_found": [{"higher_by_eV": {"HSE06": 0.17}, "net_spin_μB": 0, "structure": "One Hg lies 0.06 Å sideways from a site of Mo, with 6 S at 2.63 Å and 6 Mo at 3.23 (×2), 3.25 (×2) and 3.32 (×2) Å. Its moments are opposed (a broken-symmetry state), so this isn't a true gap between multiplets."}, {"higher_by_eV": {"HSE06": 0.19}, "net_spin_μB": 2, "structure": "One Hg lies 0.06 Å sideways from a site of Mo, with 6 S at 2.61 (×3) and 2.64 (×3) Å and 6 Mo at 3.23 (×2), 3.25 (×2) and 3.33 (×2) Å."}]}], "lowest_neutral_shapes_of_the_search": [{"method": "r²SCAN+rVV10, roughly, in the small cell", "above_the_lowest_eV": 0.0, "net_spin_μB": 2, "structure": "One Hg lies on a site of Mo, with 6 S at 2.61, 2.64 (×3) and 2.66 (×2) Å and 6 Mo at 3.21 (×2), 3.24 (×2) and 3.27 (×2) Å."}, {"method": "r²SCAN+rVV10, roughly, in the small cell", "above_the_lowest_eV": 0.01, "net_spin_μB": 2, "structure": "One Hg lies 1.61 Å along the normal and 0.07 Å sideways from a site of Mo, with 3 S at 2.35 (×2) and 2.38 Å. From it, that site's other neighbours are 3 S at 3.45 (×2) and 3.67 Å."}, {"method": "r²SCAN+rVV10, roughly, in the small cell", "above_the_lowest_eV": 0.07, "net_spin_μB": 0, "structure": "One Hg lies 0.13 Å along the normal and 0.22 Å sideways from a site of Mo, with 6 S at 2.57, 2.60 (×2), 2.65 and 2.71 (×2) Å and 5 Mo at 3.07 (×2), 3.21 (×2) and 3.43 Å."}], "run_times": ["r²SCAN+rVV10 single point in our DFT code (48 atoms): 16 s on 4 vCPUs (AMD EPYC).", "r²SCAN+rVV10 rough relaxations of the search, up to eight in turn, in our DFT code, 20 runs (48 atoms): 45 to 765 s each on 4 vCPUs (AMD EPYC 9755).", "relaxations with a learned potential, and not DFT (48 atoms): 8 s on one shared H100.", "r²SCAN+rVV10 single point in our DFT code, 7 runs (108 atoms): 25 to 127 s each on 16 vCPUs (AMD EPYC, AMD EPYC 9755, Intel Xeon 6975P-C).", "r²SCAN+rVV10 relaxation in our DFT code, 17 runs (108 atoms): 74 to 225 s each on 16 vCPUs (AMD EPYC 9755, Intel Xeon 6975P-C, Intel Xeon Platinum 8488C).", "HSE06 single point in our DFT code (108 atoms): 13 s on one H200.", "HSE06 relaxation in our DFT code, 18 runs (108 atoms): 13 to 56 s each on one H100.", "HSE06 search for a lower electronic state in our DFT code, 5 runs (108 atoms): 29 to 44 s each on one H100.", "r²SCAN+rVV10 search for a lower electronic state in our DFT code, 9 runs (108 atoms): 273 to 2,274 s each on 16 vCPUs (AMD EPYC 9755).", "screened hybrid single point in our DFT code (108 atoms): 22 s on one H200.", "screened hybrid single point with a search for a lower electronic state in our DFT code, 5 runs (108 atoms): 33 to 96 s each on one H100.", "rev-vdW-DF2 single point in our DFT code (108 atoms): 21 s on 16 vCPUs (AMD EPYC).", "rev-vdW-DF2 relaxation with a search for a lower electronic state in our DFT code, 5 runs (108 atoms): 97 to 265 s each on 16 vCPUs (AMD EPYC 9755).", "r²SCAN+rVV10 spin–orbit single point in our DFT code (108 atoms): 10 s on one H200.", "r²SCAN+rVV10 spin–orbit single point with a search for a lower electronic state in our DFT code, 5 runs (108 atoms): 21 to 37 s each on one H100."]}